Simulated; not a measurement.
{"formula": "CuNiCoF6", "space_group": "C2/c", "property": "magnetic ground state among collinear orders", "method": {"name": "r²SCAN+U (U = 2.4 eV on Ni and 2.3 eV on Co)", "program": "dft", "known_error": "On oxides and halides with a U in our tests, it told rightly whether a magnet has a net moment or is an antiferromagnet in 158 of 184, missed measured ordered moments by 0.3 μB on average, and gave an order to 10 of 11 that really have none. Its competing phases and elements may have used one too. Put on one zero, their energies agreed within 0.13 meV per atom in nine of ten, but about one magnetic run in fifty ended in another state."}, "notes": ["The moments are spins alone, and a site's is that within a sphere whose radius is about 0.4 of its atom's shortest bond.", "A label such as F2 counts that element's sites, in the structure's order."], "caution": "Some of these results are doubtful; see the notes after them.", "structure": {"cell": {"a": 5.045, "b": 9.047, "c": 8.859, "beta": 91.56}, "sites": [["Cu", "4a", 0, 0, 0], ["Ni", "4e", 0, 0.3472, 0.25], ["Co", "4e", 0, 0.6791, 0.25], ["F", "8f", 0.1678, 0.1489, 0.8754], ["F", "8f", 0.1734, 0.1866, 0.3664], ["F", "8f", 0.1772, 0.4923, 0.8718]], "relaxed_in": "r²SCAN+U (U = 2.4 eV on Ni and 2.3 eV on Co)", "starting_structure": "a calculated one from the Alexandria database"}, "values": {"magnetic_order": "ferrimagnetic", "kind_of_order_is_decided_in_this_method": false, "net_moment_μB_per_formula_unit": 4.0, "magnetisation_T": 0.46, "site_moments_μB": {"Cu": -0.77, "Ni": 1.73, "Co": 2.59, "F2": 0.07}, "list_of_orders": [{"order": "spins opposed in 1/3 of the Co–Ni pairs at 2.96 Å and 2/3 of the Cu–Ni pairs at 3.68 Å", "energy_meV_per_magnetic_atom": -47}, {"order": "spins opposed in 1/3 of the Co–Ni pairs at 2.96 Å and 1/3 of the Cu–Ni pairs at 3.68 Å", "energy_meV_per_magnetic_atom": -47}, {"order": "spins opposed in 2/3 of the Co–Ni pairs at 2.96 Å and 2/3 of the Cu–Ni pairs at 3.68 Å", "energy_meV_per_magnetic_atom": -46}, {"order": "the ground state's order (spins opposed in none of the Co–Ni pairs at 2.96 Å and all of the Cu–Ni pairs at 3.68 Å)", "energy_meV_per_magnetic_atom": -24}, {"order": "Cu and Co opposed to Ni (spins opposed in all of the Co–Ni pairs at 2.96 Å and all of the Cu–Ni pairs at 3.68 Å)", "energy_meV_per_magnetic_atom": -15.0}, {"order": "Co opposed to Cu and Ni (spins opposed in all of the Co–Ni pairs at 2.96 Å and none of the Cu–Ni pairs at 3.68 Å)", "energy_meV_per_magnetic_atom": -9.8}, {"order": "parallel spins", "energy_meV_per_magnetic_atom": 0}]}, "ground_state": {"method": "r²SCAN+U", "program": "dft", "energy_above_hull_meV_per_atom": 48}, "notes_on_the_results": {"notes": ["By their coarse meshes of k-points, the list's energies can be several meV off.", "The crystal's relaxation began in space group P-31c with 18 atoms in the primitive cell, and didn't keep that symmetry.", "The magnetic order is undecided, since the states that were compared may fill their orbitals differently. The values are for the one that ends lowest. Spins are parallel out to 3.00 Å, and opposed in all of the Cu–Ni pairs at 3.59 Å and in all of the Co–Cu pairs at 3.65 Å.", "This is the lowest state found from 27 collinear starts. The list's distances and energies, per Cu or Ni or Co atom, are from rougher runs with fewer k-points, on the structure to which parallel spins first relaxed. With the two compared states relaxed and with the full k-points, this state lies 28 meV per Cu or Ni or Co atom below parallel spins. The order that is lowest in the list has no final run to set against this one, so the pattern of the opposed spins is in doubt. The list leaves out further states, from −41 up. In the list, the states at −24, −15.0, −9.8 and 0 are metals.", "The starting structure's symmetry leaves electrons in a partly filled degenerate level, which this order's lower symmetry splits. Parallel spins weren't found with it split alike, so the difference between the two isn't a coupling of spins alone.", "The electrons with a U may settle in several states, and this is the lowest that a search found in this cell.", "The crystal has moments on Cu, which has no U, and in our tests on such compounds the gap in r²SCAN+U was typically a third of HSE06's."]}}